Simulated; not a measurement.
{"film": "amorphous In–Ga–Zn oxide (In:Ga:Zn = 1:1:4)", "defect": "one added F", "series": "Added F atoms in amorphous In–Ga–Zn oxide (In:Ga:Zn = 1:1:4), from site to site", "method": "Plane-wave PAW DFT in our DFT code, at the one k-point (¼, ¼, ¼) and at the film's own fixed lattice. r²SCAN found the structures, with the middle of a smooth cutoff at 330 eV in the searches and then at 540 eV. HSE06, DD-PBE0 and HISS are single points at those structures, at 510 eV. DD-PBE0 has 1/ε∞ = 0.272 of exact exchange, by the film's calculated ε∞, and HISS is a double range-separated hybrid. An even number of electrons was relaxed without spin, and then tested for a lower magnetic state in r²SCAN, but not in the hybrids. \"HSE06, relaxed\" is no single point, but has each structure converged again in HSE06. At each charge DFT relaxed starting structures about the site. Where a first round of those gave a form of the wanted sort, with an even number of electrons, a learned potential proposed more. The lowest form of that sort was taken, which needn't be the lowest in the cell. Where hops were searched, it then settled, step by step, into any lower minimum that it reaches with its charge kept, either over less than 0.2 eV or, if that minimum is no hop away, by a way no higher than its lowest hop. The film wasn't annealed about it. Only the ion F⁻ was searched, between the film's atoms or in the place of an O that it pushes out. The first starts lay within about 3.5 Å of the chosen O, and were followed wherever they relaxed to. A formation energy has the Fermi level at the same method's conduction edge, counts F from ½F₂ at rest, and has Kumagai and Oba's correction for a charge's images. The edges are from a 2×2×2 mesh through Γ. Electrons that spread over more than a quarter of the atoms are the band's, and give no value. Atoms' charges and spins, lengths and harmonic wavenumbers are r²SCAN's, the last with all but the defect's own atoms held. A free energy adds the ideal gases, those atoms' modes and an O₂'s spin states, less the chosen O's three modes for each O of the film that those atoms include or replace, and no other change in the film's vibrations or edges. To see whether the glass itself had relaxed, each of r²SCAN's forms was undone and relaxed, which can miss a gain. A form one hop away wasn't, and may include one. It's the end of a hop that was recorded, and others may end lower. In, Ga and Zn count as bonded to O, F or N within 2.65, 2.35 and 2.5 Å, and to Cl within 0.35 more. Two anions are bonded within 2.1 Å, or 2.3 with Cl. A metal's count of O leaves out an added O₂. Its bond to O is broken or made if it passes that length by 0.15 Å on both sides. Coordinates are in Å from the middle of the defect's anions, or from the O that has most of a lone hole, as are a form's distances to the chosen site and to other forms. The film's change leaves out any atom that is added or taken out, with its bonds.", "film's_making": "The film is modelled by 6 cubic, periodic and stoichiometric cells of 156 atoms, with no surface and no hydrogen of their own. A learned potential cooled each from a melt, at 10 K/ps from 1,900 to 700 K, at no pressure. 2 more of this film's cells were dropped for beginning to crystallise. r²SCAN relaxed the cells to zero pressure, though a cube keeps a shear stress of about 1 GPa, and aged them: it put a vacancy (neutral, and +2) or a proton at each O, or a hydride beside each metal atom, relaxed, undid that and relaxed again, and kept any form that was over 0.04 eV lower with no O–O or metal–metal bond. A wider search can still find lower ones. A sputtered or ALD film isn't made so, and its structure may differ.", "known_errors": "At 30 sites of ten such defects in three compositions, r²SCAN's search was repeated with up to twice the starts and other random shakes. Of their 55 forms, 51 kept their energy within 0.05 eV. The other four differed by 0.3 to 0.5 eV (20 to 35% of r²SCAN's mean gap), two each way, so a search can miss a lower form. In cells four times as large, relaxed again in r²SCAN at the lower cutoff and with no new search, 55 formation energies moved by 0.13 eV, and 39 levels by 0.12 (root mean squares; both about 9% of that gap). Those of charged added O, of two holes and of two trapped electrons moved by up to 0.5. At the same structures, 16 r²SCAN levels differed in VASP by 0.04 eV, and 47 formation energies by 0.08 (root mean squares; 3 and 6% of that gap).", "lab_check": "No energy or level of this defect in an amorphous film was compared with a measurement, so those and their trends with composition are unchecked. In crystals, the enthalpies of making ZnF₂ and GaF₃ from their metals' oxides and F₂, with O₂ given off, were compared with measured ones, at 298 K and with r²SCAN's harmonic modes. HSE06's were 2.5% off (0.05 eV for each F; a root mean square), within our bar of 0.2 eV, r²SCAN's and DD-PBE0's 3%, and HISS's 6%. HSE06's gap of amorphous InGaZnO₄ is 21% under measured ones, and DD-PBE0's and HISS's are 8 to 9% over.", "cell": {"atoms": "In12 Ga12 Zn48 O84", "side_Å": 12.51, "film's_density_g/cm³": 5.7}, "site": "cell 6, site 94, an O that was chosen at random, apart from its cell's others", "cell's_gap_eV": {"r²SCAN": 1.17, "HSE06": 2.35, "DD-PBE0": 3.26, "HISS": 3.24, "HSE06, relaxed": 2.42}, "calculated_static_permittivity_in_the_correction": 12.2, "charges": [{"charge": "−1", "starting_structures": "45", "it_is": "a fluoride ion", "its_anions": [{"atom": "F", "its_metals_(and_how_many_O_each_has)": "Zn at 2.05 Å (3 O), In at 2.14 Å (5 O), Zn at 2.18 Å (4 O)", "Bader_charge_e": -0.79}], "from_the_chosen_site_Å": 3.26, "film's_change": {"furthest_move": "O by 2.16 Å", "move_over_0.5_Å": "4 O and 1 Zn", "bonds_broken": "1 Ga–O and 5 Zn–O", "bonds_made": "1 In–O, 1 Ga–O and 3 Zn–O"}, "atoms_within_3.5_Å_xyz": "F 0.00 0.00 0.00; Zn 0.21 0.51 -1.97; In 1.97 -0.71 0.45; Zn -1.73 -1.32 -0.03; O 2.07 0.09 -1.62; O -0.86 -1.85 -1.69; O -1.07 -1.66 1.83; O -1.46 1.75 1.53; O -0.72 2.21 -1.69; Zn -2.14 1.91 -0.29; O 2.08 0.94 1.81; O -2.89 0.13 -0.51; Zn 0.34 2.12 2.22; O 1.29 -2.88 0.05; O 1.68 -1.72 2.41; In -1.86 0.19 2.90", "its_own_atoms'_wavenumbers_cm⁻¹": [372, 324, 246], "formation_energy_eV": {"r²SCAN": -3.25, "HSE06": -3.15, "DD-PBE0": -3.58, "HISS": -3.73, "HSE06, relaxed": -3.18}, "of_which_the_images'_correction_in_r²SCAN_eV": 0.08, "to_add_for_a_free_energy_eV": {"against": "1 bar of F₂", "100 °C": 0.34}}], "notes": ["At charge −1, the film doesn't go back once the defect is undone, but in r²SCAN stays 0.06 eV over where it began."], "note_on_the_runs": "A run of rough relaxations has up to four, with the time of all and the steps of the longest.", "run_times": ["rough r²SCAN relaxations of a search, in our DFT code, 15 runs (156 to 157 atoms): 109 to 1,111 s each on 4 vCPUs (AMD EPYC, Intel Xeon).", "relaxations with a learned potential, and not DFT (157 atoms): 6 s on one shared H100.", "r²SCAN relaxation and single point, in our DFT code, 2 runs (156 to 157 atoms): 282 to 285 s each on 8 vCPUs (Intel Xeon).", "single points in HSE06, DD-PBE0, HISS, with the search for lower states, in our DFT code (157 atoms): 76 s on one H100.", "HSE06 relaxation and single point, in our DFT code (157 atoms): 23 s on one H100.", "r²SCAN force constants by finite differences, in our DFT code, 2 runs (156 to 157 atoms): 270 to 327 s each on 8 vCPUs (AMD EPYC, Intel Xeon).", "the molecule F₂ in each method, with its modes, in our DFT code (2 atoms): 183 s on 8 vCPUs (AMD EPYC).", "r²SCAN relaxation and single point, in our DFT code (156 atoms): 14 s on one H200.", "single points in HSE06, DD-PBE0, HISS, with the search for lower states, in our DFT code (156 atoms): 43 s on one H200.", "HSE06 relaxation and single point, in our DFT code (156 atoms): 23 s on one H200.", "single points in r²SCAN, HSE06, DD-PBE0, HISS, with the search for lower states, in our DFT code (156 atoms): 92 s on one H200.", "single points in HSE06, with the search for lower states, in our DFT code (156 atoms): 33 s on one H200."]}